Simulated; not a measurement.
{"formula": "C12H24Br8Fe3N24", "space_group": "P-3", "property": "electric field gradients and quadrupole couplings", "method": {"name": "r²SCAN+rVV10", "program": "dft", "known_error": "In our tests on 74 crystals, none a known magnet or with a U, 83 quadrupole couplings lay typically 10% from the measured ones, but small ones can be far off, and in four salts with nearly degenerate d orbitals Fe's Mössbauer splittings were mostly 1.6 to 3 times too large."}, "notes": ["The gradients are for atoms at rest. Vzz is the tensor's principal value of largest size. A coupling is the size of eQVzz/h, for the isotope's tabulated quadrupole moment Q (Stone, IAEA, INDC(NDS)-0833, 2021). A site's number counts its element's sites in the structure's order.", "The gradients are those of the magnetic state, whose order, uneven filling of the orbitals or slight distortion can give a site a gradient or an asymmetry that the structure's symmetry forbids. Where it makes a site's atoms differ, the largest is given. An NQR line leaves out the hyperfine field of that order, which would split it.", "Our tests had no ²H, and no ¹⁴N in a molecule. Where water or a CH₃, NH₃ or NH₄ group turns, a measured coupling is an average, and can be far smaller.", "The remaining notes are on the crystal's structure and ground state.", "Without a U, the gap in r²SCAN+rVV10 of a compound with moments on an open d shell can be several times too narrow.", "r²SCAN+rVV10 can choose the wrong magnetic order, or give one to a crystal that really has none."], "caution": "Some of these results are doubtful; see the notes after them.", "structure": {"cell": {"a": 12.533, "c": 6.673}, "sites": [["Fe", "1a", 0, 0, 0], ["Fe", "2d", "1/3", "2/3", 0.0402], ["C", "6g", -0.0019, 0.3777, 0.4028], ["C", "6g", 0.0336, 0.8058, 0.7975], ["N", "6g", 0.0308, 0.2908, 0.321], ["N", "6g", 0.0348, 0.143, 0.1663], ["N", "6g", 0.0693, 0.8574, 0.2656], ["N", "6g", 0.1403, 0.3007, 0.3589], ["H", "6g", 0.0086, 0.3799, 0.5648], ["H", "6g", 0.0593, 0.468, 0.3384], ["H", "6g", 0.0972, 0.6534, 0.6361], ["H", "6g", 0.1256, 0.8357, 0.8498], ["Br", "2d", "1/3", "2/3", 0.3896], ["Br", "6g", 0.1548, 0.493, 0.9197]], "relaxed_in": "r²SCAN+rVV10", "starting_structure": "a measured one from the Crystallography Open Database"}, "values": {"sites": {"Fe1": {"Vzz_1e21_V_per_m2": 0.85, "asymmetry": 0.0}, "Fe2": {"Vzz_1e21_V_per_m2": -1.09, "asymmetry": 0.0}, "C1": {"Vzz_1e21_V_per_m2": 4.34, "asymmetry": 0.02}, "C2": {"Vzz_1e21_V_per_m2": -2.4, "asymmetry": 0.36}, "N1": {"Vzz_1e21_V_per_m2": -4.77, "asymmetry": 0.78, "isotope": "14N", "quadrupole_coupling_size_MHz": 2.36, "highest_NQR_line_MHz": 2.23}, "N2": {"Vzz_1e21_V_per_m2": 5.62, "asymmetry": 0.96, "isotope": "14N", "quadrupole_coupling_size_MHz": 2.78, "highest_NQR_line_MHz": 2.75}, "N3": {"Vzz_1e21_V_per_m2": -9.22, "asymmetry": 0.54, "isotope": "14N", "quadrupole_coupling_size_MHz": 4.56, "highest_NQR_line_MHz": 4.03}, "N4": {"Vzz_1e21_V_per_m2": -8.96, "asymmetry": 0.66, "isotope": "14N", "quadrupole_coupling_size_MHz": 4.43, "highest_NQR_line_MHz": 4.05}, "H1": {"Vzz_1e21_V_per_m2": 2.75, "asymmetry": 0.1, "isotope": "2H", "quadrupole_coupling_size_MHz": 0.19, "highest_NQR_line_MHz": 0.147}, "H2": {"Vzz_1e21_V_per_m2": 2.72, "asymmetry": 0.09, "isotope": "2H", "quadrupole_coupling_size_MHz": 0.188, "highest_NQR_line_MHz": 0.145}, "H3": {"Vzz_1e21_V_per_m2": 2.74, "asymmetry": 0.1, "isotope": "2H", "quadrupole_coupling_size_MHz": 0.189, "highest_NQR_line_MHz": 0.147}, "H4": {"Vzz_1e21_V_per_m2": 2.81, "asymmetry": 0.09, "isotope": "2H", "quadrupole_coupling_size_MHz": 0.194, "highest_NQR_line_MHz": 0.15}, "Br1": {"Vzz_1e21_V_per_m2": 19.7, "asymmetry": 0.0, "Vzz_axis": "along c (towards a neighbouring Fe)", "isotope": "79Br", "quadrupole_coupling_size_MHz": 147, "highest_NQR_line_MHz": 73.5}, "Br2": {"Vzz_1e21_V_per_m2": 20.3, "asymmetry": 0.1, "Vzz_axis": "towards a neighbouring Fe", "isotope": "79Br", "quadrupole_coupling_size_MHz": 152, "highest_NQR_line_MHz": 76.0}}}, "ground_state": {"method": "r²SCAN+rVV10", "program": "dft", "energy_above_hull_meV_per_atom": 274, "magnetic_order": "antiferromagnetic", "kind_of_order_is_decided_in_this_method": false}, "notes_on_the_results": {"notes": ["By Löwdin's projections, Br1's p orbital along the axis of Vzz holds 1.72 electrons, and the two across it 1.89 each on average; Br2's p orbital along the axis of Vzz holds 1.73 electrons, and the two across it 1.90 each on average. These counts move charge from anions to cations, so they compare only between sites with like neighbours, and to about 0.03 electron. In our tests an imbalance of under 0.2 electron followed the gradient poorly.", "Where the asymmetry is near 1, Vzz's sign and axis say little.", "The remaining notes are on the crystal's structure and ground state.", "The magnetic order is undecided, since the lowest states are too close to rank with confidence."]}, "run_times": {"this_property": ["r²SCAN+rVV10 single point with electric field gradients (71 atoms, 45 k-points, spin-polarised): 3.1 min on 16 vCPUs (Intel Xeon).", "r²SCAN+rVV10 single point (71 atoms, 45 k-points, spin-polarised): 2.0 min on 16 vCPUs (AMD EPYC).", "Together these used 83 vCPU-minutes."]}}